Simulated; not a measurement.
{"formula": "K2SO4", "space_group": "Pnma", "property": "the electronic and static permittivities, Born charges and optical vibrations at Γ", "method": {"name": "the dielectric response, starting from the crystal as relaxed in HSEsol", "program": "our DFT code", "run_in": "HSEsol", "as_run": ["Our DFT code calculated the response to a field and the vibrations at Γ by perturbation theory in HSEsol, for the relaxed crystal. The force constants come from a coarser k-mesh than usual, and are corrected by the change that r²SCAN shows between the two."], "by_quantity": ["birefringence: HSEsol, of the electrons alone, at long wavelengths; in size", "refractive index: HSEsol, of the electrons alone, at long wavelengths"], "in_general": "Perturbation theory gives the electronic permittivity and, except in most magnets, the Born charges. Where it can't take the ground state's functional, another stands in. Harmonic vibrations give the ions' part. Against measurements, r²SCAN's electronic permittivity was typically 5% off (HSE06's 2%), at worst 31% high or 66% low, and the top frequency 3%. Across 120 crystals, r²SCAN's static permittivity was typically 4% off below 20, and 21% above. Our DFT code gives the electrons' response and force constants. A repeat uses VASP. Our own scripts take slopes where runs give only forces or Berry phases, impose symmetry and sum rules, find the modes, and apply Gonze and Lee's formulas."}, "notes": ["Our DFT code calculated the response to a field and the vibrations at Γ by perturbation theory in HSEsol, for the relaxed crystal. The force constants come from a coarser k-mesh than usual, and are corrected by the change that r²SCAN shows between the two."], "structure": {"cell": {"a": 7.408, "b": 5.716, "c": 10.008}, "sites": [["K", "4c", 0.0099, 0.25, 0.2027], ["K", "4c", 0.3282, 0.25, 0.912], ["S", "4c", 0.2688, 0.25, 0.5795], ["O", "4c", 0.2019, 0.25, 0.4404], ["O", "4c", 0.4666, 0.25, 0.5818], ["O", "8d", 0.2, 0.0395, 0.6477]], "relaxed_in": "HSEsol", "starting_structure": "a measured one from the Crystallography Open Database"}, "values": {"electronic_permittivity": 2.25, "static_permittivity": 6.9, "refractive_index": 1.5, "birefringence": 0.006, "lowest_optical_vibration_at_Γ_in_cm⁻¹": 30, "highest_vibration_at_Γ_without_the_longitudinal_shift_in_cm⁻¹": 1209, "highest_vibration_at_Γ_with_the_longitudinal_shift_in_cm⁻¹": 1235}, "notes_on_the_results": {"notes": ["Electronic permittivity ε∞, with the ions held: 2.26 along a, 2.25 along b and 2.24 along c, with a mean of 2.25. Well below the gap and above the vibrations, the mean gives a refractive index of 1.500, and the birefringence is 0.006.", "Born charges in e, as means over directions: K1 +1.24, K2 +1.20, S +3.30, O1 −1.45 (principal values −2.18, −1.09 and −1.07), O2 −1.41 (principal values −2.21, −1.01 and −1.00), O3 −1.44 (principal values −2.21, −1.08 and −1.05).", "Static permittivity, with the ions free and the cell held: 5.74 along a, 7.91 along b and 7.01 along c, with a mean of 6.89. Of the 4.64 that the ions add to the mean, 0.66 comes from the vibration at 72 cm⁻¹ (kinetic energy 85% O and 13% K), 0.56 from that at 128 cm⁻¹ (74% K and 20% O) and 0.54 from that at 143 cm⁻¹ (58% K and 37% O). The polar vibrations' mean frequency, weighted by what each adds and taken over inverse squares, is 117 cm⁻¹.", "Optical vibrations at Γ, without the longitudinal shift, run from 30 to 1209 cm⁻¹, and number 81. The lowest one's kinetic energy is 66% O, 24% K and 11% S, and the highest one's 55% O and 45% S. With the field that a long polar wave brings, the highest frequency in any direction is 1235 cm⁻¹."]}, "run_times": {"this_calculation": ["Our DFT code, HSEsol DFPT Γ-point phonons with their ground state (28 atoms, 12 k-points): 24 min on 32 vCPUs (Intel Xeon).", "Our DFT code, r²SCAN DFPT Γ-point phonons with their ground state, 2 runs (28 atoms): 4.7 min (12 k-points) and 8.6 min (24 k-points) on 16 vCPUs.", "Our DFT code, HSEsol single point (28 atoms, 8 k-points): 50 s on 16 vCPUs (AMD EPYC).", "Our DFT code, HSEsol DFPT permittivity and Born charges with their ground state (28 atoms, 8 k-points): 6.0 min on 16 vCPUs (Intel Xeon).", "Together these used 18 vCPU-hours."]}}